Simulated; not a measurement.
{"formula": "BiGeF5", "space_group": "P1", "property": "surface energy and band edges", "of": {"face": "(0 1 -1)", "terminations": ["F, with Bi at 0.83 Å beneath it as cut", "F, with Ge at 0.27 Å, F at 0.50 Å and F at 0.62 Å beneath it as cut"]}, "method": {"name": "r²SCAN on a slab", "program": "dft"}, "notes": ["The cut breaks 6.9 Bi–F (2.35 to 2.47 Å) bonds per nm², for the two new faces together.", "The slab's two sides differ, so its energy and stress are their means, and any pair of numbers is in the order of the terminations.", "The slab is bare and stoichiometric. A learned potential (PET-OMat) chose its cut.", "The values leave out spin–orbit coupling.", "The remaining notes are on the crystal's structure and ground state.", "Without spin–orbit coupling, the gap in r²SCAN of a compound of Pb, Bi or Po can be far wider than the real one, as it is in PbTe and Bi₂Te₃.", "With spin–orbit coupling a gap in r²SCAN is usually too narrow, so it needn't be nearer the real one than the gap without."], "caution": "Some of these results are doubtful; see the notes after them.", "structure": {"cell": {"a": 4.938, "b": 6.8, "c": 7.163, "alpha": 97.31, "beta": 107.9, "gamma": 93.8}, "sites": [["Bi", "1a", 0, 0, 0], ["Bi", "1a", 0.4874, 0.4942, 0.0231], ["Ge", "1a", 0.1819, 0.736, 0.4634], ["Ge", "1a", 0.7424, 0.2378, 0.561], ["F", "1a", 0.0941, 0.2777, 0.7887], ["F", "1a", 0.1046, 0.9684, 0.3376], ["F", "1a", 0.0682, 0.8384, 0.6738], ["F", "1a", 0.1177, 0.6597, 0.0518], ["F", "1a", 0.3078, 0.3032, 0.1862], ["F", "1a", 0.5937, 0.4268, 0.6988], ["F", "1a", 0.6308, 0.0429, 0.6954], ["F", "1a", 0.6102, 0.8367, 0.9966], ["F", "1a", 0.7506, 0.2293, 0.0717], ["F", "1a", 0.7841, 0.6256, 0.3326]], "relaxed_in": "r²SCAN", "starting_structure": "a calculated one from the Alexandria database", "slab": {"atoms": 56, "thickness_A": 20.7, "surface_cell": {"a": 4.94, "b": 9.13, "gamma": 104.5}}}, "values": {"mean_surface_energy_J_per_m2": null, "ionisation_energy_eV": null, "electron_affinity_eV": null}, "ground_state": {"method": "r²SCAN", "program": "dft", "energy_above_hull_meV_per_atom": 47, "magnetic_order": "none"}, "notes_on_the_results": {"notes": ["As cut, the slab has an electric field inside, from a polar cut or from charge that passes between its sides, and it wasn't relaxed. Another termination of this face needn't have one. Such a field tilts a slab's levels, and makes its energy depend on its thickness. So its figures are unreliable, and none is given as a value.", "The remaining notes are on the crystal's structure and ground state.", "The crystal's relaxation moved far from the starting structure."], "on_the_method": {"known_error": "None applies, since it gives no value."}}, "run_times": {"this_property": ["The learned potential PET-OMat, first guess at the structure, which DFT may not use (14 atoms): 7 s on 4 vCPUs (AMD EPYC).", "The learned potential PET-OMat, screening and relaxations of candidate slabs, 6 runs (at most 128 atoms): from 2.4 min (1 face) to 9.9 min (14 faces) on 16 vCPUs, summing to 25 min.", "r²SCAN single point, 28 runs: from 11 s (28 atoms, 45 k-points) to 14 min (168 atoms, 28 k-points, cell with vacuum) on 16 vCPUs, summing to 62 min.", "r²SCAN single point, 6 runs (14 atoms): from 15 s (48 k-points) to 26 s (75 k-points) on 4 vCPUs, summing to 2.0 min.", "r²SCAN single point with band energies, 2 runs (14 atoms, bands at 1 k-point): 10 s (24 k-points) and 13 s (40 k-points) on 4 vCPUs (Intel Xeon).", "HSE06 single point with band energies (14 atoms, 24 k-points, bands at 3 k-points): 15 s on 16 vCPUs (AMD EPYC).", "Together these used 23 vCPU-hours.", "These runs were for 9 cuts of its faces together."]}}